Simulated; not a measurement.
{"formula": "Hf3Mn2Zn", "space_group": "P4/mmm", "property": "orbital make-up of the electronic states", "method": {"name": "r²SCAN, with Löwdin's projections of the states", "program": "our DFT code", "known_error": "In our tests on 61 crystals, our DFT code and VASP agreed within 0.05 eV on a centre and 1 point on a share nine times in ten, but another choice of orbitals often changes a share by 10 to 60% of itself, and typically moves a centre by 0.1 eV, or by 0.3 for an early metal's d and 0.7 for a metal's p."}, "notes": ["Our DFT code projects the states on free atoms' orbitals, made orthogonal by Löwdin's method, and our own script averages over energy, so counts and shares are approximate.", "A shell's centre is the mean energy of the middle 80% of its filled states, over all its element's atoms, and its marks are the means around their 10% and 90% points. Its count includes its share of the bonds, so a formally empty shell has one too.", "In our tests against measurement (in arXiv:1505.05245 and arXiv:2007.11150), r²SCAN put the d states of Zn and Cd 1.6 to 3.2 eV too high.", "Energies are from the Fermi level, and states are counted down to −12 eV, or −17 for Hf 5d and Zn 3d. A shell may have gaps between its marks, so its centre is a mean and needn't be a level. Weight in a distant band can pull a mark far out, and the centre too.", "Densities of states are of both spins, and are converged to about 5%, except beside narrow peaks and in dips. Those at the Fermi level are averaged over about 0.1 eV, so beside a steep edge they take in its tail.", "The rest of the states lies in shells that aren't named, such as most elements' outer s, or in no orbital, as between the atoms. Most metals' empty p shells aren't projected on, so their neighbours' counts and shares take in part of that weight.", "These states are calculated without spin–orbit coupling, which would split Hf 5d.", "The remaining notes are on the crystal's structure and ground state.", "r²SCAN can give a metal moments that are too large, or that the real one lacks, and can choose the wrong order.", "r²SCAN's large moments on Mn made several metals' volumes over 5% too large in our tests."], "caution": "The crystal's structure or ground state is in some doubt; see the notes after the results.", "values": {"filled_shells": {"Hf 5d": {"electrons_per_atom": 3.3, "centre_eV": -2.05, "lower_mark_eV": -4.4, "upper_mark_eV": -0.4}, "Mn 3d": {"electrons_per_atom": 5.7, "centre_eV": -2.26, "lower_mark_eV": -3.4, "upper_mark_eV": -0.4}, "Zn 3d": {"electrons_per_atom": 9.9, "centre_eV": -7.41, "lower_mark_eV": -7.6, "upper_mark_eV": -7.2}}, "states_at_the_fermi_level_per_eV_per_atom": 1.05, "mean_states_per_eV_per_atom_in_ranges_from_the_fermi_level": {"−1.5 to 0 eV": 0.87, "−0.3 to 0 eV": 1.2, "0 to 0.3 eV": 0.86, "0 to 1.5 eV": 0.8}, "shares_at_the_fermi_level_percent": {"Mn 3d": 42, "Hf 5d": 37, "the rest": 20}, "states_at_the_fermi_level_per_eV_per_atom_of_its_element": {"Hf 5d": 0.78, "Mn 3d": 1.33, "Zn 3d": 0.015}}, "structure": {"cell": {"a": 3.289, "c": 9.779}, "sites": [["Hf", "1a", 0, 0, 0], ["Hf", "2g", 0, 0, 0.3292], ["Mn", "2h", 0.5, 0.5, 0.1656], ["Zn", "1d", 0.5, 0.5, 0.5]], "relaxed_in": "r²SCAN", "starting_structure": "a calculated one from the Alexandria database"}, "ground_state": {"method": "r²SCAN", "program": "our DFT code", "energy_above_hull_meV_per_atom": 104, "magnetic_order": "ferrimagnetic", "kind_of_order_is_decided_in_this_method": false}, "notes_on_the_results": {"notes": ["Within 1.5 eV of the Fermi level the density of states, per eV and atom and averaged over about 0.1 eV, is highest (1.20) at −0.15 eV. Within 1.5 eV of the Fermi level it is lowest (0.66) at −1.45 eV.", "The remaining notes are on the crystal's structure and ground state.", "The magnetic order is undecided, since the lowest states are too close to rank with confidence."]}, "run_times": {"this_property": ["Our DFT code, r²SCAN single point with density of states (6 atoms, 484 k-points, 2,800-point k-mesh for the density of states, spin-polarised): 31 s on 16 vCPUs (AMD EPYC)."]}}